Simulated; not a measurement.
{"film": "amorphous SrTiO₃", "guest": "Tl", "method": "Plane-wave PAW DFT in our DFT code, at Γ, in fixed periodic cells with one added atom of the guest. Many starts were proposed by a learned potential, and r²SCAN found every structure here, with a cutoff of 330 eV, coarse grids and a held total spin. Energies are single points at those structures, with a free spin and the program's search for lower electronic states, in r²SCAN, r²SCAN+rVV10 and PBEsol at 570 eV, and in HSE06 and DD-PBE0 at 510 eV. (The cutoffs are smooth, and the program's warnings quote their upper ends, 10% higher.) Another method may prefer another site, spin or path than r²SCAN's. DD-PBE0 is PBE0 with 1/ε∞ of exact exchange, here 0.26. A full shell with a wide gap was tested for a magnetic state only in r²SCAN. There is no spin–orbit coupling, and no thermal or zero-point term. A cell's highest filled and lowest empty Kohn–Sham levels are given where they lie at the guest, shifted for its images, which can put them outside the gap.", "cells": "The film is modelled by 6 periodic cells, with no surface, which were chosen from 8 for a low energy and a wide gap. First the learned potential PET-MAD-S 1.6 quenched them from the melt at a median rate of about 60 K/ps, with springs to keep hot anions from pairing. r²SCAN, in an earlier build of our DFT code, then aged each by keeping whichever of over 100 local disturbances lowered it, and r²SCAN+rVV10 relaxed it to zero stress. This record uses 2 of them.", "check_against_measurements": "We found no measured energy of solution or charge level to check these against. Ten ions' bonds in silica, two silicate glasses and As₂Se₃ were a mean of 3.7% from those in X-ray absorption, and mostly too long, which missed our mark of 3%. The measured ions have compensating charges nearby, which these lack, and six are in a glass of another composition.", "known_errors": "Cells scatter by a median 0.14 eV, and in 10 trials another seed's first search moved the stablest energy by a mean of 0.15 eV (each about 6% of a typical one), and at worst by 0.65 eV. In cells four times as large, 9 energies at charge +1 moved by a mean of 0.02 eV (about 1%), 16 at +2 by 0.10 eV (2%), and 10 at higher charges by 0.25 eV (5%), and at worst by 0.53 eV. About a tenth of charged sites have a potential that is centred away from the guest, and can be further off. VASP's r²SCAN, at the same structures, differed from 21 energies of solution by a mean of 0.04 eV (1.5%). A search twice as hard found a site over 0.1 eV lower for 16 of 81 charges, and ended that much higher for 3. Real films have rarer and deeper sites, and other defects, than a few small cells do, and their density may differ.", "film_alone": {"atoms_in_a_cell": {"O": 63, "Sr": 21, "Ti": 21}, "density_g_per_cm3": 4.22, "r²SCAN_permittivity_at_Γ_as_a_median_of_three_cells": {"static": 15.32, "optical": 3.8}, "gap_at_Γ_eV": {"r²SCAN": 3.57, "r²SCAN+rVV10": 3.56, "PBEsol": 3.17, "HSE06": 4.8, "DD-PBE0": 5.67}}, "definitions": "An energy of solution is that of moving one atom from its own crystal (hcp Tl, relaxed in each semilocal method on a dense mesh), or from the vacuum, to the lowest site found in a cell. Any electrons go to or from the middle of that method's gap. A real contact sets another Fermi level, and each eV higher adds the charge × 1 eV, so a negative energy needn't mean that the metal dissolves. A charge is the whole cell's, and needn't be the guest's oxidation state. Its images are corrected by Kumagai and Oba's scheme. Charges from 0 to +3 were tried. A learned potential relaxed over 100 starts in a cell, in its voids and its bonds, and at each charge r²SCAN relaxed the lowest few and some others. In cell 1 r²SCAN also started from low sites found there for Mo, Ag and K. In cell 2 r²SCAN also started from low sites found there for Ni, Na and Ir. The guest replaces no atom, so a slow reaction with the film could end lower. A charge has values only if r²SCAN leaves no loose electron, hole or spin in the film in at least half of the cells, though the film's own bonds may take up or give a pair of electrons. A level under 0 or over the gap lies in a band. Two of the film's atoms count as bonded up to 0.33 Å over their covalent radii's sum, unless both are Si, Ge, B or P and they share two or more N, O or C neighbours. A bond is listed as broken or made only if their distance also changes by over 0.5 Å, and a metal's contacts with metals, Si or Ge aren't listed.", "stablest_charge_at_mid-gap": {"r²SCAN": "+1", "r²SCAN+rVV10": "+1", "PBEsol": "+1", "HSE06": "+1", "DD-PBE0": "+1"}, "its_mean_energy_of_solution_eV": {"from_its_crystal": {"r²SCAN": 0.21, "r²SCAN+rVV10": -0.02, "PBEsol": 0.3}, "from_the_free_atom": {"r²SCAN": -1.87, "r²SCAN+rVV10": -2.37, "PBEsol": -2.08, "HSE06": -1.48, "DD-PBE0": -1.52}}, "references'_moments_μB": {"the_free_atom": 1.0}, "mean_charge_levels_over_the_valence_edge_eV": {"r²SCAN": {"+3/+1": 0.79}, "r²SCAN+rVV10": {"+3/+1": 0.78}, "PBEsol": {"+3/+1": 0.62}, "HSE06": {"+3/+1": 1.58}, "DD-PBE0": {"+3/+1": 2.02}}, "methods_agree_on": {"the_stablest_charge": true, "the_sign_from_its_crystal": false, "the_sign_from_the_free_atom": true}, "by_charge": {"+1": {"mean_from_its_crystal_eV": {"r²SCAN": 0.21, "r²SCAN+rVV10": -0.02, "PBEsol": 0.3}, "mean_from_the_free_atom_eV": {"r²SCAN": -1.87, "r²SCAN+rVV10": -2.37, "PBEsol": -2.08, "HSE06": -1.48, "DD-PBE0": -1.52}, "r²SCAN_lowest_sites": {"cell 1": {"charge_correction_in_that_eV": 0.07, "film's_bonds_changed": {"broken": {"Sr–O": 12, "Ti–O": 2}, "made": {"Sr–O": 10, "Ti–O": 2}}, "neighbours_Å": "O 2.69, O 2.71", "guest's_Bader_charge_e": 0.71, "cell's_moment_μB": 0}, "cell 2": {"from_its_crystal_eV": 0.49, "charge_correction_in_that_eV": 0.08, "film's_bonds_changed": {"made": {"Sr–O": 1}}, "neighbours_Å": "O 2.37, O 2.42, Sr 3.19, Sr 3.36, Sr 3.59", "guest's_Bader_charge_e": 0.67, "cell's_moment_μB": 0, "highest_filled_level": {"over_the_film's_valence_edge_eV": 0.28, "share_on_the_guest": 0.27}, "atoms_within_3.6_Å_of_the_guest_xyz": "O -0.07 -0.55 2.30; O 2.35 -0.59 -0.03; O -1.61 1.94 1.29; O 0.75 -2.69 -0.64; O -2.04 -1.33 -1.59; O 2.02 2.03 -0.79; Ti 2.57 0.40 -1.58; O -2.13 1.76 -1.45; Sr -3.15 -0.09 0.48; Ti -1.00 1.10 2.94; O 1.40 0.43 -2.98; Sr 0.05 -1.67 -2.91; Sr 0.31 -2.96 1.86; O 0.68 1.90 2.93; Ti 2.56 -2.45 -0.42; Sr 0.04 2.43 -2.63"}}}, "+2": {"mean_from_its_crystal_eV": {"r²SCAN": 1.57, "r²SCAN+rVV10": 1.35, "PBEsol": 1.64}, "mean_from_the_free_atom_eV": {"r²SCAN": -0.51, "r²SCAN+rVV10": -1.01, "PBEsol": -0.74, "HSE06": -0.14, "DD-PBE0": -0.18}, "r²SCAN_lowest_sites": {"cell 1": {"charge_correction_in_that_eV": 0.29, "film's_bonds_changed": {"broken": {"Sr–O": 10, "Ti–O": 2}, "made": {"Sr–O": 9, "Ti–O": 2}}, "neighbours_Å": "O 2.34, O 2.46, O 2.49, O 2.50, O 2.61", "guest's_Bader_charge_e": 1.04, "cell's_moment_μB": 1.0, "guest's_Hirshfeld_moment_μB": 0.31, "highest_filled_level": {"over_the_film's_valence_edge_eV": 0.22, "share_on_the_guest": 0.3}, "lowest_empty_level": {"over_the_film's_valence_edge_eV": 0.83, "share_on_the_guest": 0.31}}, "cell 2": {"from_its_crystal_eV": 1.82, "charge_correction_in_that_eV": 0.34, "film's_bonds_changed": {"made": {"Sr–O": 1}}, "neighbours_Å": "O 2.20, O 2.31, O 2.54, O 2.69, Sr 3.25", "guest's_Bader_charge_e": 1.0, "cell's_moment_μB": 1.0, "guest's_Hirshfeld_moment_μB": 0.32, "highest_filled_level": {"over_the_film's_valence_edge_eV": 0.04, "share_on_the_guest": 0.3}, "lowest_empty_level": {"over_the_film's_valence_edge_eV": 0.72, "share_on_the_guest": 0.33}}}}}, "charges_with_no_value": {"0": "In r²SCAN an electron lies in the film, away from the guest, in most or all of the cells."}, "run_times": ["the guest's starting places, by geometry alone, 2 runs: 5 to 10 s each on 4 vCPUs (AMD EPYC 9755).", "relaxations with a learned potential, and not DFT, 16 runs (106 atoms): 4 to 20 s each on one shared H100.", "relaxations at each charge, in r²SCAN at the searches' cutoff, in our DFT code, 2 runs (106 atoms): 82 to 83 s each on one H100.", "relaxations at each charge, in r²SCAN at the searches' cutoff, in our DFT code, 6 runs (106 atoms): 248 to 1,003 s each on 4 vCPUs (AMD EPYC 9755).", "relaxations of the film with the guest taken out, in r²SCAN at the searches' cutoff, in our DFT code, 5 runs (105 atoms): 274 to 459 s each on 4 vCPUs (AMD EPYC 9755).", "single points in r²SCAN, with the search for lower states, in our DFT code, 4 runs (105 atoms): 89 to 300 s each on 8 vCPUs (AMD EPYC 9755).", "single points in r²SCAN, then r²SCAN+rVV10, then PBEsol, with the search for lower states, in our DFT code, 8 runs (105 to 106 atoms): 117 to 524 s each on 8 vCPUs (AMD EPYC, AMD EPYC 9755).", "single points in HSE06, then DD-PBE0, with the search for lower states, in our DFT code, 2 runs (105 atoms): 17 to 21 s each on one H200.", "single points in HSE06, then DD-PBE0, with the search for lower states, in our DFT code, 6 runs (106 atoms): 17 to 52 s each on one H100.", "the free atom in r²SCAN, in our DFT code (1 atoms): 1,729 s on 8 vCPUs (Intel Xeon).", "the free atom in r²SCAN+rVV10, in our DFT code (1 atoms): 663 s on 8 vCPUs (AMD EPYC).", "the free atom in PBEsol, in our DFT code (1 atoms): 1,357 s on 8 vCPUs (Intel Xeon).", "the free atom in HSE06, in our DFT code (1 atoms): 475 s on 8 vCPUs (Intel Xeon).", "the free atom in DD-PBE0, in our DFT code (1 atoms): 318 s on 8 vCPUs (AMD EPYC 9755).", "the guest's own crystal, relaxed in r²SCAN, in our DFT code (2 atoms): 27 s on 8 vCPUs (AMD EPYC).", "the guest's own crystal, relaxed in r²SCAN+rVV10, in our DFT code (2 atoms): 35 s on 8 vCPUs (Intel Xeon).", "the guest's own crystal, relaxed in PBEsol, in our DFT code (2 atoms): 21 s on 8 vCPUs (Intel Xeon)."]}